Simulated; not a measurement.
{"formula": "CsLiCuBr4", "space_group": "P-1", "property": "magnetic ground state among collinear orders", "method": {"name": "r²SCAN+rVV10", "program": "dft", "known_error": "On insulators without a U in our tests, it told rightly whether a magnet has a net moment or is an antiferromagnet in 124 of 135, missed measured ordered moments by 0.4 μB on average, and gave an order to 9 of 22 that really have none. Its competing phases and elements may have used any of our builds. Put on one zero, their energies agreed within 0.13 meV per atom in nine of ten, but about one magnetic run in fifty ended in another state."}, "notes": ["The moments are spins alone, and a site's is that within a sphere whose radius is about 0.4 of its atom's shortest bond.", "A label such as Br2 counts that element's sites, in the structure's order.", "Without a U, the gap in r²SCAN+rVV10 of a compound with moments on an open d shell can be several times too narrow."], "caution": "Some of these results are doubtful; see the notes after them.", "structure": {"cell": {"a": 6.551, "b": 7.549, "c": 9.214, "alpha": 105.27, "beta": 106.14, "gamma": 94.51}, "sites": [["Cs", "2i", 0.2149, 0.1836, 0.3749], ["Li", "2i", 0.1728, 0.3663, 0.8552], ["Cu", "2i", 0.3548, 0.6911, 0.2012], ["Br", "2i", 0.0726, 0.7597, 0.0103], ["Br", "2i", 0.1664, 0.6736, 0.389], ["Br", "2i", 0.3571, 0.0765, 0.7705], ["Br", "2i", 0.454, 0.5596, 0.7889]], "relaxed_in": "r²SCAN+rVV10", "starting_structure": "a calculated one from the Alexandria database"}, "values": {"magnetic_order": "antiferromagnetic", "kind_of_order_is_decided_in_this_method": true, "net_moment_μB_per_formula_unit": 0.0, "site_moments_μB": {"Cu": [0.49, -0.49], "Br2": [0.07, -0.07], "Br1": [0.07, -0.07], "Br4": [0.08, -0.08], "Br3": [0.08, -0.08]}, "list_of_orders": [{"order": "the ground state's order (spins opposed in all of the Cu–Cu pairs at 4.98 Å, none at 5.13 Å, all at 5.91 Å and none at 6.76 Å)", "energy_meV_per_magnetic_atom": -7.6}, {"order": "spins opposed in none of the Cu–Cu pairs at 4.98 Å, none at 5.13 Å, all at 5.91 Å and all at 6.76 Å", "energy_meV_per_magnetic_atom": -7.2}, {"order": "spins opposed in none of the Cu–Cu pairs at 4.98 Å, all at 5.13 Å, all at 5.91 Å and none at 6.76 Å", "energy_meV_per_magnetic_atom": -7.1}, {"order": "spins opposed in all of the Cu–Cu pairs at 4.98 Å, all at 5.13 Å, all at 5.91 Å and all at 6.76 Å", "energy_meV_per_magnetic_atom": -5.9}, {"order": "parallel spins", "energy_meV_per_magnetic_atom": 0}]}, "ground_state": {"method": "r²SCAN+rVV10", "program": "dft", "energy_above_hull_meV_per_atom": 46}, "notes_on_the_results": {"notes": ["By their coarse meshes of k-points, the list's energies can be several meV off.", "The crystal's relaxation began in space group P2_1/m with 14 atoms in the primitive cell, and didn't keep that symmetry.", "Spins are opposed in all of the Cu–Cu pairs at 4.98 Å and in none at 5.13 Å. The spins form alternating (−1 1 1) layers, 4.5 Å apart.", "This is the lowest state found from 31 collinear starts. The list's distances and energies, per Cu, are from rougher runs with fewer k-points, on one structure close to the final one. With the two compared states relaxed and with the full k-points, this state lies 7.0 meV per Cu below parallel spins. The list leaves out further states.", "Parallel spins end 208 meV per Cu lower from a later start than from their first one, which may come from another structure, other moments or another filling of the orbitals."]}}